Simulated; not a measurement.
{"formula": "Sr2SnSeS3", "space_group": "Ama2", "property": "piezoelectric response", "method": {"name": "r²SCAN+rVV10, from the Berry phases and stresses of strained cells, the Born charges and the vibrations at Γ, at 0 K, with the response to a field in r²SCAN", "program": "dft", "known_error": "In our tests of r²SCAN on three crystals like wurtzite, d₃₃ was 2 to 20% from the measured one, and a soft crystal's coefficients, or those whose electrons' and atoms' parts largely cancel, can be much further off."}, "notes": ["The coefficients are the independent ones of one domain, in Voigt's notation, with x along a and y in the plane of a and b. e is for a held strain, and d for a free crystal. Both change sign in the inverted crystal.", "The values leave out spin–orbit coupling.", "The remaining notes are on the crystal's structure and ground state.", "The gap in r²SCAN+rVV10 is typically 20 to 30% too narrow, by our tests."], "values": {"largest_longitudinal_e_C_per_m2": 0.47, "largest_longitudinal_d_pC_per_N": 18.6, "largest_shear_d_pC_per_N": 38.0, "size_of_hydrostatic_d_pC_per_N": 0.7, "largest_longitudinal_g_mV_m_per_N": 175, "largest_thickness_coupling_k2_percent": 4.2, "largest_shear_thickness_coupling_k2_percent": 17.4, "largest_clamped_film_e31f_C_per_m2": 0.72, "largest_harvesting_figure_GPa": 5.5, "e_C_per_m2": {"e15": -0.5, "e24": 0.31, "e31": -0.31, "e32": 0.1, "e33": 0.2}, "d_pC_per_N": {"d15": -38.0, "d24": 22.9, "d31": -13.5, "d32": 7.1, "d33": 7.2}, "elastic_constants_GPa": {"C11": 53.0, "C12": 24.1, "C13": 32.3, "C22": 47.0, "C23": 12.6, "C33": 76.8, "C44": 13.5, "C55": 13.2, "C66": 21.5}}, "structure": {"cell": {"a": 9.982, "b": 10.459, "c": 7.426}, "sites": [["Sr", "4a", 0, 0, 0], ["Sr", "4b", 0.25, 0.1976, 0.4287], ["Sn", "4b", 0.25, 0.2711, 0.9441], ["Se", "4b", 0.25, 0.0567, 0.7784], ["S", "4b", 0.25, 0.4383, 0.7232], ["S", "8c", 0.0549, 0.2684, 0.1337]], "relaxed_in": "r²SCAN+rVV10", "starting_structure": "a calculated one, made by putting other elements into a structure from the Materials Project or the Crystallography Open Database and relaxing it with the learned potential PET-OMat"}, "ground_state": {"method": "r²SCAN+rVV10", "program": "dft", "energy_above_hull_meV_per_atom": 42, "magnetic_order": "none"}, "notes_on_the_results": {"notes": ["The longitudinal e is largest in size along (x, y, z) = (0.84, 0.00, 0.54), at −0.47 C/m². Of that, −0.20 comes from the electrons with the atoms held, and −0.27 from the atoms' shifts, to which the vibration at 63 cm⁻¹ (75% Sr and 10% Sn, by kinetic energy) gives −0.23.", "A plate's most nearly longitudinal thickness vibration has a coupling k² of up to 4.2%, with the plate's normal along (x, y, z) = (0.87, 0.00, 0.49). Along it, the static permittivity with the cell held is 10.2, and the stiffness against stretching is 56 GPa. A shear thickness vibration's k² is up to 17.4%, with the normal along a. Its motion is along (x, y, z) = (0.00, 0.00, 1.00), with an e of 0.50 C/m² in size and a stiffness at zero field of 13.2 GPa. The static permittivity along that normal is 10.2.", "In a film that its substrate holds in the plane, the transverse coefficient e₃₁,f, which is the charge on its faces for a stretch in the plane, is up to 0.72 C/m² in size, with the film's normal along (x, y, z) = (0.89, 0.00, 0.46). With that normal, e₃₁,f is +0.72 C/m² for a stretch along (x, y, z) = (−0.46, 0.00, 0.89), against +0.17 for one across that. Of the +0.72, +0.28 comes from the electrons with the atoms held, and +0.44 from the atoms' shifts, to which the vibration at 63 cm⁻¹ (75% Sr and 10% Sn, by kinetic energy) gives +0.40. The harvesting figure e₃₁,f²/ε is up to 5.5 GPa, with the normal along (x, y, z) = (0.88, 0.00, 0.47), where the film's relative permittivity is 10.8.", "In size, the largest longitudinal d is 18.6 pC/N, along (x, y, z) = (0.84, 0.00, 0.54). The largest voltage coefficient g of a plate with electrodes on its faces, which is d over the free crystal's permittivity, both along its normal, is 175 mV m/N, along (x, y, z) = (0.83, 0.00, 0.55). The largest shear coefficient of any cut is 38.0 pC/N in size, with the field along a, and the shear in a plane that contains the field. The hydrostatic coefficient, which is the polarisation that an equal pressure on all sides gives, is 0.7 pC/N in size. For a field along the polar axis, in whichever sense gives the larger result, the least of the three principal strain coefficients is −7.2 pC/N."]}, "run_times": {"this_property": ["r²SCAN+rVV10 finite-difference Γ-point phonons with their ground state (14 atoms, 48 k-points): 1.8 min on 16 vCPUs (AMD EPYC).", "r²SCAN DFPT permittivity and Born charges with their ground state (14 atoms, 48 k-points, further k-points of its own for the field's response): 13 s on 16 vCPUs (AMD EPYC).", "r²SCAN+rVV10 single point with Berry-phase polarisation, 7 runs (14 atoms, 48 k-points): 17 to 30 s each on 4 vCPUs (AMD EPYC), summing to 2.8 min.", "Together these used 43 vCPU-minutes."]}}